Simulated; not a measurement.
{"formula": "Ca2AlO3Br", "space_group": "P4/nmm", "property": "spin–orbit splittings at the band edges", "method": {"name": "r²SCAN with spin–orbit coupling", "program": "dft", "known_error": "In our tests on 11 semiconductors with no atom heavier than tellurium, r²SCAN's split-off energies were typically 5% under the measured ones (in Carrier and Wei, arXiv:cond-mat/0403409), while its gaps are usually too narrow, and its spin splittings have had only one test against measurement (Sakano et al., arXiv:1205.3005)."}, "notes": ["The bands, and so the gap, were made self-consistent with spin–orbit coupling, with no atom moved.", "The crystal has an inversion, which with time reversal keeps every level twofold, so no band's spins are split.", "Coordinates of k are in the reciprocal axes of the conventional cell.", "The remaining notes are on the crystal's structure and ground state.", "The gap in r²SCAN+rVV10 is typically 20 to 30% too narrow, by our tests."], "structure": {"origin_choice": 2, "cell": {"a": 3.68, "c": 15.003}, "sites": [["Ca", "2c", 0.25, 0.25, 0.0831], ["Ca", "2c", 0.25, 0.25, 0.3076], ["Al", "2c", 0.25, 0.25, 0.8136], ["O", "2c", 0.25, 0.25, 0.9331], ["O", "4f", 0.75, 0.25, 0.2081], ["Br", "2c", 0.25, 0.25, 0.5968]], "relaxed_in": "r²SCAN+rVV10", "starting_structure": "a calculated one, made by putting other elements into a structure from the Materials Project or the Crystallography Open Database and relaxing it with the learned potential PET-OMat"}, "values": {"r²SCAN_gap_without_the_coupling_eV": 4.6, "r²SCAN_gap_with_the_coupling_eV": 4.6, "valence_top_at": "near k = (0.5, 0.5, 0.17)", "conduction_bottom_at": "Γ", "valence_spin_splitting_meV": 0, "valence_spin_splitting_coefficient_α_eV_Å": 0, "conduction_spin_splitting_meV": 0, "conduction_spin_splitting_coefficient_α_eV_Å": 0}, "ground_state": {"method": "r²SCAN+rVV10", "program": "dft", "energy_above_hull_meV_per_atom": 0, "magnetic_order": "none"}, "notes_on_the_results": {"notes": ["Without the coupling, neither edge is a threefold level that lies clear of the other bands, so no split-off energy is given."]}, "run_times": {"this_property": ["r²SCAN single point, 2 runs (14 atoms): 11 s (50 k-points) and 21 s (196 k-points) on 4 vCPUs (Intel Xeon).", "r²SCAN single point with band energies, 2 runs (14 atoms, 50 k-points): 12 s (bands at 11 k-points) and 24 s (bands at 41 k-points) on 4 vCPUs (Intel Xeon).", "r²SCAN+SOC single point with band energies (14 atoms, 50 k-points, with a search for the band edges over many further k-points): 17 s on 16 vCPUs (Intel Xeon).", "Together these used 9.1 vCPU-minutes."]}}